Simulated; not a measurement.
{"material": "amorphous Zn₅₃Sn₄₇ oxide", "nominal_atomic_percent": {"O": 59.51, "Sn": 19.03, "Zn": 21.46}, "how_its_cells_were_made": "The learned potential PET-MAD-S 1.6 cooled 6 melts of about 100 atoms (starting temperature 3300 to 3800 K) at 74 to 84 K/ps, with its pressure corrected to DFT's, to 45% of their starting temperature, and then to 300 K in a few ps. VASP, in r²SCAN+rVV10 without spin, then relaxed each glass's atoms and volume at 0 K. Springs kept the hot anions from pairing. So fast a quench leaves more disorder than a real glass has, and the composition may really crystallise or unmix.", "cell": "Number 6 of 6. One cell's values scatter about the glass's.", "atoms_in_the_cell": {"O": 60, "Sn": 19, "Zn": 22}, "structure": {"method": "A learned potential's quench, last relaxed in r²SCAN+rVV10 by our DFT code.", "cubic_cell_side_angstrom": 10.705, "positions_angstrom": {"O": [[4.48, 10.03, 10.47], [1.77, 3.12, 10.09], [9.83, 6.41, 3.8], [6.48, 0.51, 5.02], [9.65, 0.02, 7.15], [4.46, 8.44, 8.09], [6.63, 9.58, 7.04], [1.36, 1.05, 7.37], [6.55, 4.05, 1.14], [1.63, 9.11, 7.6], [9.86, 0.64, 9.96], [3.29, 3.42, 4.6], [7.87, 3.56, 9.52], [3.9, 6.35, 9.57], [1.67, 5.43, 0.63], [4.02, 6.47, 3.41], [10.28, 8.62, 9.55], [8.41, 2.01, 5.93], [6.38, 6.95, 7.07], [1.59, 6.19, 8.31], [3.0, 3.3, 7.51], [4.02, 0.61, 7.71], [4.04, 5.71, 6.25], [7.56, 6.12, 2.15], [4.16, 4.18, 1.66], [1.85, 6.95, 5.05], [3.4, 1.59, 1.47], [10.12, 3.01, 7.95], [3.32, 0.9, 4.88], [5.57, 1.96, 3.13], [4.57, 2.45, 9.88], [1.88, 0.36, 9.83], [5.12, 7.23, 1.11], [7.93, 8.99, 1.24], [1.37, 9.52, 4.62], [9.78, 5.45, 9.39], [0.96, 10.2, 1.62], [6.43, 0.74, 0.72], [7.49, 6.48, 10.03], [5.83, 3.01, 6.22], [1.68, 7.5, 2.26], [6.19, 4.8, 4.22], [4.18, 9.11, 4.99], [7.28, 7.68, 4.5], [1.01, 2.3, 2.1], [3.68, 9.63, 2.45], [9.46, 0.95, 2.38], [2.32, 8.45, 10.59], [9.34, 9.25, 3.96], [9.81, 7.67, 6.74], [8.33, 3.4, 3.54], [9.85, 7.26, 1.24], [1.52, 4.63, 3.18], [0.3, 1.72, 4.58], [9.85, 4.37, 1.42], [6.55, 8.78, 9.71], [6.87, 1.15, 8.56], [8.03, 5.08, 6.25], [5.63, 4.83, 8.31], [6.27, 9.77, 2.88]], "Sn": [[5.52, 10.28, 8.61], [10.36, 1.8, 6.43], [2.3, 3.57, 1.3], [5.87, 9.17, 0.98], [2.82, 1.87, 8.84], [6.94, 2.49, 4.6], [0.33, 5.9, 2.19], [8.55, 7.76, 2.82], [2.87, 5.3, 4.62], [5.8, 6.85, 9.05], [2.66, 7.83, 8.72], [2.79, 10.43, 0.8], [5.95, 5.06, 6.28], [0.28, 10.31, 8.6], [4.83, 0.09, 3.84], [5.3, 2.39, 1.11], [8.27, 4.91, 0.31], [5.6, 5.56, 2.37], [2.77, 8.26, 3.77]], "Zn": [[7.88, 0.32, 1.8], [0.49, 8.53, 0.71], [8.84, 4.46, 7.9], [7.53, 9.63, 4.67], [8.33, 5.18, 4.2], [0.04, 1.09, 0.85], [3.99, 2.36, 6.11], [6.07, 2.97, 8.76], [0.15, 8.05, 5.26], [3.46, 5.02, 8.09], [8.12, 7.2, 6.22], [0.05, 10.56, 3.5], [10.44, 6.97, 8.34], [5.35, 8.34, 6.21], [2.46, 10.37, 6.23], [9.98, 2.77, 2.93], [8.5, 8.21, 10.22], [0.82, 4.7, 9.56], [3.14, 6.83, 0.85], [7.7, 0.46, 6.88], [2.07, 2.12, 3.89], [8.7, 1.88, 9.22]]}}, "density": {"method": "The volume that VASP's r²SCAN+rVV10 gave after the learned potential's quench.", "known_error": "It was 4% from the measured density (root mean square) in 45 oxide glasses and dense films.", "g_per_cm3": 6.3}, "thermal_conductivity": {"method": "Calculated by the harmonic theory of Allen and Feldman, in r²SCAN+rVV10 without spin, by our plane-wave PAW DFT code. That relaxed the cell's atoms again at its volume, to 0.003 eV/Å, and found its force constants by perturbation theory, at 500 eV and Γ. They were interpolated to 4×4×4 wavevectors, with the long-ranged forces of the Born charges. A mode's diffusivity sums its couplings to the others by the heat flux, and we gave that sum's delta function a Gaussian's standard deviation of 1 meV, which is four spacings of the lower half of the modes. The modes have Bose–Einstein statistics, and the structure is frozen at every temperature. Anharmonicity, the long free paths of sound waves, any electrons' heat and a film's interfaces are left out.", "known_error": "It usually reads low, and it failed its check on films. For about 55 bulk oxide glasses at room temperature, it gave a median 0.8 of the measured value, and 0.65 to 1.1 for eight in ten. About a quarter of those were measured as diffusivities, which we multiplied by our own heat capacities. For 19 oxide and nitride films the median was 0.8 too, but that range was 0.5 to 1.6, and it predicted the changes between one laboratory's films no better than assuming none. In–Zn and In–Ga–Zn oxides read 0.45 to 0.75, and no oxide of Hf or Zr could be checked. Other temperatures are nearly unchecked, and the cold values can be much lower still, as Si₃N₄'s was at 100 K.", "cautions": ["Some of these results are doubtful; see the notes after them."], "at_300_k_w_per_m_k": 0.826, "along_x_y_and_z_at_300_k_w_per_m_k": [0.879, 0.837, 0.761], "by_temperature_w_per_m_k": {"100 K": 0.446, "150 K": 0.595, "200 K": 0.701, "250 K": 0.774, "300 K": 0.826, "400 K": 0.888, "500 K": 0.922, "600 K": 0.942}, "notes_on_the_results": {"cautions": ["In this cell, the Bragg reflections are near or over our limit for a glass, so there may be some crystalline order."]}}, "dielectric_response": {"method": "Perturbation theory in r²SCAN+rVV10 by our DFT code, on a shifted 2×2×2 mesh, with the ions' part from the harmonic modes at Γ. One soft mode can dominate that part in a cell.", "known_error": "These weren't themselves checked against measurements. In 356 oxide cells both constants were a median 2% above those of a method in VASP, whose static constant erred by about 25% against measured oxides. That one was 1.6 to 1.8 times too high for five of nine films with much La or Zr, and only 0.4 to 0.6 of the four highest measured constants, those of Nb₂O₅, SrTa₂O₆, LaLuO₃ and a bismuth borate.", "electronic_dielectric_constant": 4.31, "static_dielectric_constant": 16.9, "mean_born_charges_e": {"O": -2.08, "Sn": 4.02, "Zn": 2.19}}, "run_times": ["r²SCAN+rVV10 relaxation, perturbation theory with a field and Allen–Feldman sums in our DFT code (101 atoms): 735 s on 16 vCPUs (AMD EPYC)."]}